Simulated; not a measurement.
{"formula": "C13H7CdNO5", "space_group": "P-1", "property": "band gap under pressure", "method": {"name": "r²SCAN+rVV10, from cells of slightly less and more volume with the shape and atoms relaxed, at 0 K", "program": "dft", "known_error": "In our tests of r²SCAN on nine mostly stiff crystals without moments, the gap's dE/d ln V was on average 1.0 eV from the measured one and its dE/dP 7 meV per GPa, though a soft crystal's error per GPa can be many times that."}, "notes": ["Its molecules, chains or layers are only weakly bound to one another, so the modulus, and any slope per GPa, is rough.", "The remaining notes are on the crystal's structure and ground state.", "The gap in r²SCAN+rVV10 is typically 20 to 30% too narrow, by our tests."], "caution": "Some of these results are doubtful; see the notes after them.", "values": {"gap_slope_with_pressure_meV_per_GPa": -40.0, "gap_slope_with_log_volume_eV": 0.55, "least_direct_gap_slope_with_log_volume_eV": 0.14, "hydrostatic_bulk_modulus_GPa": 13.7}, "structure": {"cell": {"a": 7.448, "b": 8.368, "c": 8.94, "alpha": 83.48, "beta": 77.83, "gamma": 82.14}, "sites": [["N", "2i", 0.0247, 0.2159, 0.0774], ["H", "2i", 0.0669, 0.4349, 0.7364], ["H", "2i", 0.1073, 0.0203, 0.7188], ["H", "2i", 0.2102, 0.7826, 0.7469], ["H", "2i", 0.2465, 0.2426, 0.8932], ["H", "2i", 0.3915, 0.1938, 0.0765], ["H", "2i", 0.4095, 0.6007, 0.8966], ["H", "2i", 0.4381, 0.0068, 0.7678], ["Cd", "2i", 0.313, 0.4273, 0.4152], ["C", "2i", 0.0003, 0.6159, 0.1525], ["C", "2i", 0.0303, 0.7494, 0.4619], ["C", "2i", 0.0393, 0.9862, 0.2683], ["C", "2i", 0.1012, 0.2795, 0.9344], ["C", "2i", 0.1297, 0.1005, 0.1661], ["C", "2i", 0.1357, 0.8728, 0.3575], ["C", "2i", 0.1577, 0.7387, 0.8642], ["C", "2i", 0.1925, 0.5709, 0.0978], ["C", "2i", 0.2663, 0.6375, 0.9472], ["C", "2i", 0.3195, 0.1021, 0.1516], ["C", "2i", 0.3259, 0.8732, 0.3433], ["C", "2i", 0.4156, 0.9884, 0.2399], ["C", "2i", 0.4392, 0.7549, 0.4352], ["O", "2i", 0.1192, 0.6314, 0.5266], ["O", "2i", 0.1428, 0.2289, 0.5219], ["O", "2i", 0.2947, 0.4726, 0.173], ["O", "2i", 0.4501, 0.7842, 0.5668], ["O", "2i", 0.4709, 0.3683, 0.6297]], "relaxed_in": "r²SCAN+rVV10", "starting_structure": "a measured one from the Crystallography Open Database"}, "ground_state": {"method": "r²SCAN+rVV10", "program": "dft", "energy_above_hull_meV_per_atom": 214, "band_gap_eV": 3.17, "magnetic_order": "none"}, "notes_on_the_results": {"notes": ["With 2% less and more volume (steps of 0.02 in ln V), and the shape and atoms relaxed, the pressure changes by +0.31 and −0.24 GPa, which is a bulk modulus of 13.7 GPa. Each 1% of volume changes a by 0.15%, b by 0.62% and c by 0.22%, and the angles too.", "The r²SCAN+rVV10 gap changes by −9 meV when squeezed and by +13 meV when stretched, so dE/d ln V is 0.55 eV and dE/dP is −40.0 meV per GPa.", "The least direct gap changes by −1 meV when squeezed and by +5 meV when stretched, so its dE/d ln V is 0.14 eV and its dE/dP is −10.4 meV per GPa. The two sides differ, so that slope is rough.", "A slope of under 1 eV in the volume is within the method's error, so even its sign is unsure.", "The remaining notes are on the crystal's structure and ground state.", "Its volume ends 6% smaller than in the measured structure from which it began. The calculation leaves out thermal and zero-point expansion."]}, "run_times": {"this_property": ["r²SCAN+rVV10 relaxation in a fixed cell, 11 runs (54 atoms, 80 k-points): from 29 s (1 step) to 93 s (8 steps) on 16 vCPUs (AMD EPYC), summing to 12 min.", "r²SCAN+rVV10 single point with band energies, 3 runs (54 atoms, 3×3×3 k-mesh): from 15 s (bands at 54 k-points) to 18 s (bands at 53 k-points) on 16 vCPUs (AMD EPYC), summing to 51 s.", "Together these used 3.5 vCPU-hours."]}}